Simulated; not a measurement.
{"formula": "C15H15NO4S", "space_group": "P-1", "property": "spin–orbit splittings at the band edges", "method": {"name": "r²SCAN with spin–orbit coupling", "program": "dft", "known_error": "In our tests on 11 semiconductors with no atom heavier than tellurium, r²SCAN's split-off energies were typically 5% under the measured ones (in Carrier and Wei, arXiv:cond-mat/0403409), while its gaps are usually too narrow, and its spin splittings have had only one test against measurement (Sakano et al., arXiv:1205.3005)."}, "notes": ["The bands, and so the gap, were made self-consistent with spin–orbit coupling, with no atom moved.", "The crystal has an inversion, which with time reversal keeps every level twofold, so no band's spins are split.", "Coordinates of k are in the reciprocal axes of the conventional cell.", "The remaining notes are on the crystal's structure and ground state.", "In a crystal of molecules, the gap in r²SCAN+rVV10 was typically 35 to 45% narrower than by G₀W₀ in our tests."], "values": {"r²SCAN_gap_without_the_coupling_eV": 3.14, "r²SCAN_gap_with_the_coupling_eV": 3.14, "valence_top_at": "zone-boundary point k = (0, 0.5, 0)", "conduction_bottom_at": "zone-boundary point k = (0.5, −0.5, 0)", "valence_spin_splitting_meV": 0, "valence_spin_splitting_coefficient_α_eV_Å": 0, "conduction_spin_splitting_meV": 0, "conduction_spin_splitting_coefficient_α_eV_Å": 0}, "structure": {"cell": {"a": 9.132, "b": 9.354, "c": 9.623, "alpha": 71.3, "beta": 63, "gamma": 86.92}, "sites": [["C", "2i", 0.0094, 0.2056, 0.4858], ["C", "2i", 0.0083, 0.3847, 0.2415], ["C", "2i", 0.0397, 0.7589, 0.6379], ["C", "2i", 0.1105, 0.3119, 0.4857], ["C", "2i", 0.1096, 0.4895, 0.2426], ["C", "2i", 0.1469, 0.2689, 0.6284], ["C", "2i", 0.1629, 0.4547, 0.3624], ["C", "2i", 0.1943, 0.8355, 0.7506], ["C", "2i", 0.2816, 0.0439, 0.9643], ["C", "2i", 0.3315, 0.8998, 1.002], ["C", "2i", 0.3808, 0.152, 0.8124], ["C", "2i", 0.427, 0.0271, 0.2637], ["C", "2i", 0.476, 0.8617, 0.889], ["C", "2i", 0.4728, 0.8819, 0.3024], ["C", "2i", 0.4737, 0.2953, 0.0728], ["H", "2i", 0.031, 0.5845, 0.8533], ["H", "2i", 0.0303, 0.9044, 0.4179], ["H", "2i", 0.0923, 0.8089, 0.8757], ["H", "2i", 0.1447, 0.6008, 0.1485], ["H", "2i", 0.167, 0.0708, 0.0513], ["H", "2i", 0.2378, 0.54, 0.3634], ["H", "2i", 0.2697, 0.7404, 0.7426], ["H", "2i", 0.2695, 0.9376, 0.72], ["H", "2i", 0.2549, 0.8167, 0.1218], ["H", "2i", 0.3135, 0.0541, 0.3528], ["H", "2i", 0.3611, 0.4285, 0.4976], ["H", "2i", 0.3408, 0.2931, 0.1137], ["H", "2i", 0.3958, 0.7962, 0.4201], ["H", "2i", 0.4617, 0.6409, 0.0591], ["H", "2i", 0.4981, 0.6416, 0.8625], ["O", "2i", 0.0669, 0.1657, 0.7571], ["O", "2i", 0.135, 0.8698, 0.6307], ["O", "2i", 0.1778, 0.3483, 0.9037], ["O", "2i", 0.4652, 0.445, 0.6872], ["N", "2i", 0.278, 0.3551, 0.6091], ["S", "2i", 0.322, 0.3352, 0.7633]], "relaxed_in": "r²SCAN+rVV10", "starting_structure": "a measured one from the Crystallography Open Database"}, "ground_state": {"method": "r²SCAN+rVV10", "program": "dft", "energy_above_hull_meV_per_atom": 217, "magnetic_order": "none"}, "notes_on_the_results": {"notes": ["Without the coupling, neither edge is a threefold level that lies clear of the other bands, so no split-off energy is given.", "The remaining notes are on the crystal's structure and ground state.", "Its volume ends 7% smaller than in the measured structure from which it began. The calculation leaves out thermal and zero-point expansion."]}, "run_times": {"this_property": ["r²SCAN single point, 2 runs (72 atoms): 12 s (18 k-points) and 38 s (4×4×4 k-mesh) on 16 vCPUs (Intel Xeon).", "r²SCAN single point with band energies, 2 runs (72 atoms, 18 k-points): 55 s (bands at 45 k-points) and 68 s (bands at 96 k-points) on 16 vCPUs (Intel Xeon).", "r²SCAN+SOC single point with band energies (72 atoms, 18 k-points, with a search for the band edges over many further k-points): 47 s on 16 vCPUs (Intel Xeon).", "Together these used 59 vCPU-minutes."]}}